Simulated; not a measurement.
{"formula": "Ag2InGaTe4", "space_group": "I-4", "property": "band gap", "method": {"name": "HSE06, without phonons or spin–orbit coupling, but for the values that name the coupling", "program": "dft", "known_error": "In our tests on 80 compounds of Cu or Ag, HSE06 missed the measured gap by 0.35 eV on average, and was usually too narrow."}, "notes": ["The change that spin–orbit coupling makes to the gap is from HSE06 made self-consistent with it."], "values": {"band_gap_eV": 1.13, "gap_type": "direct", "valence_top_at": "Γ", "conduction_bottom_at": "Γ", "least_direct_gap_eV": 1.13, "band_gap_with_spin_orbit_eV": 0.9, "least_direct_gap_with_spin_orbit_eV": 0.9}, "measured": ["Measured on AgGa0.5In0.5Te2 (alloy, I-42d): band gap 1.16 eV (film, 295 K, optical absorption edge).", "Measured on AgGa0.5In0.5Te2 (alloy, I-42d): band gap 1.14 eV (film, optical absorption).", "Measured on AgGa0.5In0.5Te2 (alloy, I-42d): band gap 1.12 eV (film, 295 K, optical absorption edge)."], "structure": {"cell": {"a": 6.4, "c": 12.415}, "sites": [["Ag", "2a", 0, 0, 0], ["Ag", "2c", 0, 0.5, 0.25], ["In", "2b", 0, 0, 0.5], ["Ga", "2d", 0, 0.5, 0.75], ["Te", "8g", 0.2373, 0.2573, 0.8697]], "relaxed_in": "r²SCAN+rVV10", "starting_structure": "a calculated one from the Materials Project"}, "ground_state": {"method": "r²SCAN+rVV10", "program": "dft", "energy_above_hull_meV_per_atom": 2, "band_gap_eV": 0.68, "band_gap_with_spin_orbit_eV": 0.5, "magnetic_order": "none"}, "run_times": {"this_property": ["HSE06 single point, 3 runs (8 atoms): from 17 s (16 k-points) to 57 s (75 k-points) on 16 vCPUs (AMD EPYC), summing to 2.2 min.", "HSE06+SOC single point (8 atoms, 16 k-points): 87 s on 16 vCPUs (AMD EPYC).", "Together these used 58 vCPU-minutes."]}}